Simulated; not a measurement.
{"formula": "TaAu4", "space_group": "I4/mmm", "property": "relaxed structure and formation energy", "method": {"name": "r²SCAN", "program": "our DFT code", "known_error": "On alloys and other crystals with few anions or none in our tests, it missed measured formation enthalpies by 0.05 eV per atom and volumes by 1.5% on average. Its competing phases and elements may have used one too. Put on one zero, their energies agreed within 0.13 meV per atom in nine of ten, but about one magnetic run in fifty ended in another state."}, "notes": ["A learned potential took the relaxation's first steps, and DFT finished it. No distortion of lower symmetry was looked for, except any that an order of spins or orbitals brings, so the crystal may be unstable against one.", "The values with spin–orbit coupling rest on a further run, with no atom moved. All the others leave it out. In our tests on six compounds, our DFT code and VASP differed by 0.01 eV per atom on average in the coupling's effect on the formation energy.", "The hull is built from a list of measured and predicted phases of these elements, in the same method. Most of those were relaxed by a learned potential and then loosely by DFT, which in a few left the potential's cell as it was.", "In our tests the cohesive energies of 22 transition metals missed by 0.4 eV per atom on average, and a compound carries its elements' errors in proportion.", "The states at the Fermi level are averaged over about 0.1 eV.", "A label such as Au1 counts that element's sites, in the structure's order.", "The formation energy is relative to bcc Ta and fcc Au."], "values": {"formation_energy_eV_per_atom": -0.063, "energy_above_hull_meV_per_atom": 0, "cohesive_energy_eV_per_atom": 4.39, "band_gap_eV": 0.0, "states_at_fermi_level_per_eV_per_atom": 0.4, "unenhanced_sommerfeld_coefficient_mJ_per_K2_per_mol_of_atoms": 0.94, "density_g_per_cm3": 18.42, "volume_Å3_per_atom": 17.47, "magnetic_order": "none", "formation_energy_with_spin_orbit_eV_per_atom": -0.077, "band_gap_with_spin_orbit_eV": 0.0, "states_at_fermi_level_with_spin_orbit_per_eV_per_atom": 0.41, "dimensions_of_bonding": 3, "is_polar": false, "nearest_neighbours_Å": {"Ta–Au": 2.85, "Au–Au": 2.92}, "neighbours": {"Ta": "8 Au at 2.85 Å and 4 Ta at 2.93 Å [cuboctahedron]", "Au1": "12 Au (4 at 2.92, 4 at 2.93 and 4 at 2.95 Å) [cuboctahedron]", "Au2": "4 Ta at 2.85 Å and 8 Au (4 at 2.93 and 4 at 2.95 Å) [cuboctahedron]"}, "lowest_mixture_of_other_formulas": [{"formula": "TaAu3", "space_group": "P4/mmm", "share_of_atoms": 0.8, "formation_energy_eV_per_atom": -0.074, "structure_is_from": "Alexandria"}, {"formula": "Au", "share_of_atoms": 0.2}], "energy_above_that_mixture_meV_per_atom": -4}, "structure": {"cell": {"a": 2.927, "c": 20.383}, "sites": [["Ta", "2a", 0, 0, 0], ["Au", "4e", 0, 0, 0.1993], ["Au", "4e", 0, 0, 0.4035]], "relaxed_in": "r²SCAN", "before_relaxation": {"source": "a calculated one from the Alexandria database", "space_group": "I4/mmm", "cell": {"a": 2.971, "c": 20.37}, "sites": [["Ta", "2a", 0, 0, 0], ["Au", "4e", 0, 0, 0.199], ["Au", "4e", 0, 0, 0.4044]]}}, "notes_on_the_results": {"notes": ["Learned potentials relaxed some other structures of this formula and put them higher, and DFT didn't calculate them. The nearest is in space group I4/m, and is estimated to lie about 65 meV per atom higher.", "The relaxed crystal is itself among the listed phases, one from Alexandria.", "No lower state came from starting with parallel or opposed spins."]}, "run_times": {"relaxation_and_ground_state": ["The learned potential PET-MAD, first guess at the structure, which DFT may not use (5 atoms): 10 s on 4 vCPUs (Intel Xeon).", "Our DFT code, r²SCAN single point, 9 runs: from 4 s (5 atoms, 128 k-points, spin-polarised) to 26 s (10 atoms, 200 k-points, spin-polarised, light settings) on 4 vCPUs (AMD EPYC), summing to 95 s.", "Our DFT code, r²SCAN single point (10 atoms, 196 k-points, spin-polarised, light settings): 14 s on 16 vCPUs (Intel Xeon).", "Our DFT code, r²SCAN relaxation (5 atoms, 484 k-points, 5 steps): 9 s on 4 vCPUs (AMD EPYC).", "Our DFT code, r²SCAN single point with band energies (5 atoms, 484 k-points, bands at 218 k-points): 16 s on 4 vCPUs (AMD EPYC).", "Our DFT code, r²SCAN single point with density of states (5 atoms, 200 k-points, 1,600-point k-mesh for the density of states): 11 s on 4 vCPUs (AMD EPYC).", "Our DFT code, r²SCAN+SOC single point with density of states (5 atoms, 200 k-points, 1,600-point k-mesh for the density of states): 12 s on 16 vCPUs (AMD EPYC).", "Together these used 16 vCPU-minutes."]}}